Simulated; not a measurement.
{"formula": "CoAs3", "space_group": "Im-3", "property": "an insulator's optical gap, which is its quasiparticle gap less the exciton's binding", "method": {"name": "G₀W₀ with the Wannier–Mott model, starting from the crystal as relaxed in r²SCAN", "program": "dft", "as_run": ["Optical gap by G₀W₀, with the Wannier–Mott model in place of the Bethe–Salpeter equation, in the DFT code, from r²SCAN's states on its structure from r²SCAN. Spin–orbit coupling, phonons and the ions' screening are left out."], "by_quantity": ["optical gap: G₀W₀ and the Wannier–Mott model, for the lowest exciton, which may be dark or indirect; with the binding by the Wannier–Mott model"], "in_general": "The lowest singlet exciton's binding energy is taken off G₀W₀'s gap from r²SCAN. Spin–orbit coupling, phonons and the ions' screening are left out. The result missed 45 measured optical gaps above 3 eV by 0.4 eV on average, against HSE06's 0.8. It averaged 0.3 eV too low above 5 eV. Those tests extrapolated the basis, where this calculation takes the DFT code's correction for it, and their errors needn't hold where compact d or f levels form a band edge. The DFT code calculates the quasiparticle levels and solves the equation. Our own scripts extrapolate both in k-points, apply the DFT code's correction for the incomplete basis, subtract the binding from the gap, and use the Wannier–Mott formula for an exciton that is too wide.", "caveats": ["No parameter was fitted to measurement, but r²SCAN is G₀W₀'s usual start here because it came nearest to measured gaps in tests, which may have included this crystal."]}, "notes": ["Optical gap by G₀W₀, with the Wannier–Mott model in place of the Bethe–Salpeter equation, in the DFT code, from r²SCAN's states on its structure from r²SCAN. Spin–orbit coupling, phonons and the ions' screening are left out."], "caution": "Some of these results are doubtful; see the notes after them.", "structure": {"cell": {"a": 8.201}, "sites": [["Co", "8c", 0.25, 0.25, 0.25], ["As", "24g", 0, 0.1507, 0.3418]], "relaxed_in": "r²SCAN", "starting_structure": "a measured one from the Crystallography Open Database"}, "values": {"optical_gap_by_G₀W₀_and_the_Wannier–Mott_model_in_eV": "0.34 (with the binding by the Wannier–Mott model)", "energy_of_the_lowest_direct_exciton_by_G₀W₀_and_the_Wannier–Mott_model_in_eV": 0.34, "excess_of_the_least_direct_gap_over_the_band_gap_by_G₀W₀_before_the_exciton_in_eV": 0, "binding_energy_of_the_exciton_that_the_optical_gap_counts_in_eV": "0.0 (by the Wannier–Mott model)", "band_gap_by_G₀W₀_before_the_exciton_in_eV": 0.34, "is_found_to_have_a_dark_or_weak_lowest_exciton_with_no_bright_line_within_0.4_eV_(counted_as_no_if_its_brightness_isn't_calculated)": false}, "notes_on_the_results": {"notes": ["Band gap by G₀W₀: 0.34 eV, direct, at Γ. Other k-points, in another valley or along a flat band, lie so near an edge in energy that whether the gap is direct is too close to tell. Taken at face value, the conduction band is 0.03 eV higher at a point near k = (0.29, 0, 0.21) than at Γ. Here k is in the reciprocal axes of the conventional cell.", "The bands' curvature at r²SCAN's least direct gap suggests an exciton with a radius of 333 Å, too wide for the equation's k-meshes, so the equation wasn't tried. The Wannier–Mott model stands in, with r²SCAN's masses and an electronic permittivity of 21.91 by perturbation theory. It gives a binding energy of 0.00 eV. The exciton's brightness isn't calculated.", "Optical gap: 0.34 eV, with a numerical error of about 0.28 eV. That error's share from the basis isn't measured for this crystal, but is taken as 40% of G₀W₀'s correction for it, and at least 0.25 eV.", "In r²SCAN the edge states lie only 0.18 eV apart, which screens too strongly, so one step of GW from it is unreliable.", "The compact d levels of Co converge very slowly with the basis in GW, so where they form a band edge, the gap rests on the DFT code's correction for that basis, and may be off by a few tenths of an eV. But its accuracy isn't established for Co, where the error may be larger. If the gap lies between d levels of Co, it is among the least sure in GW, and two starts can differ by over 0.5 eV."], "on_the_method": {"caveats": ["The bands' curvature at r²SCAN's least direct gap suggests an exciton with a radius of 333 Å, too wide for the equation's k-meshes, so the equation wasn't tried. The Wannier–Mott model stands in, with r²SCAN's masses and an electronic permittivity of 21.91 by perturbation theory. It gives a binding energy of 0.00 eV.", "The compact d levels of Co converge very slowly with the basis in GW, so where they form a band edge, the gap rests on the DFT code's correction for that basis, and may be off by a few tenths of an eV. But its accuracy isn't established for Co, where the error may be larger."], "uncertainty_of_the_calculation": {"optical gap": "0.28 eV"}}}, "run_times": {"this_calculation": ["G₀W₀@r²SCAN quasiparticle energies with their ground state, 2 runs (16 atoms, 750 bands, 100 eV screening cutoff): 2.0 min (3×3×3 k-mesh) and 6.7 min (4×4×4 k-mesh) on 16 vCPUs.", "G₀W₀@r²SCAN quasiparticle energies without the basis correction, with their ground state (16 atoms, 4×4×4 k-mesh, 750 bands, 100 eV screening cutoff): 31 s on 16 vCPUs (Intel Xeon).", "G₀W₀@r²SCAN quasiparticle energies with the basis correction, with their ground state (16 atoms, 4×4×4 k-mesh, 519 bands, 100 eV screening cutoff): 34 s on 16 vCPUs (Intel Xeon).", "r²SCAN single point with band energies (16 atoms, 5×5×5 k-mesh, bands at 3 k-points): 8 s on 4 vCPUs (AMD EPYC).", "r²SCAN single point with band energies (16 atoms, 6×6×6 k-mesh, bands at 53 k-points): 22 s on 16 vCPUs (AMD EPYC).", "r²SCAN DFPT permittivity and Born charges with their ground state (16 atoms, 256 k-points, 256-point k-mesh for the field's response in a reduced basis): 3.2 min on 16 vCPUs (AMD EPYC).", "Together these used 3.6 vCPU-hours."]}}